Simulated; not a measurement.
{"formula": "Ti2AgAl", "space_group": "P4/mmm", "property": "magnetic ordering temperature, exchange couplings and magnons", "method": {"name": "r²SCAN linear response, with a classical Monte Carlo", "program": "The DFT code and UppASD 6.0.2"}, "notes": ["The spins are turned slightly, with all the electrons free to relax, and the energy is mapped on E = −Σ J e·e over pairs of unit vectors, so a positive J favours parallel spins.", "The model leaves out anisotropy, which can hold a collinear order against a small gain.", "The Curie–Weiss temperature is much rougher than an ordering temperature, and can have the wrong sign where couplings compete.", "A coupling's neighbours are the number of such pairs that an atom of its first site has, on average.", "The remaining notes are on the crystal's structure and ground state.", "r²SCAN can give a metal moments that are too large, or that the real one lacks, and can choose the wrong order."], "caution": "Some of these results are doubtful; see the notes after them.", "values": {"neel_temperature_K": null, "mean_field_temperature_K": null, "curie_weiss_temperature_K": 177, "model_keeps_the_order": false, "magnon_bandwidth_meV": null, "mean_spins_with_what_they_induce_μB": {"Ti": 0.95}, "chief_couplings": [{"pair": "Ti–Ti", "distance_Å": 2.85, "neighbours": 4, "spins": "parallel", "J_meV": 15.8}, {"pair": "Ti–Ti", "distance_Å": 3.94, "neighbours": 1, "spins": "parallel", "J_meV": -0.5}, {"pair": "Ti–Ti", "distance_Å": 4.04, "neighbours": 4, "spins": "parallel", "J_meV": -3.2}, {"pair": "Ti–Ti", "distance_Å": 4.87, "neighbours": 4, "spins": "parallel", "J_meV": 4.3}, {"pair": "Ti–Ti", "distance_Å": 5.08, "neighbours": 4, "spins": "opposed", "J_meV": -4.2}, {"pair": "Ti–Ti", "distance_Å": 5.64, "neighbours": 4, "spins": "parallel", "J_meV": -2.3}, {"pair": "Ti–Ti", "distance_Å": 5.83, "neighbours": 4, "spins": "opposed", "J_meV": 3.9}, {"pair": "Ti–Ti", "distance_Å": 8.56, "neighbours": 4, "spins": "parallel", "J_meV": -2.8}]}, "structure": {"cell": {"a": 2.854, "c": 8.147}, "sites": [["Ti", "2g", 0, 0, 0.258], ["Ag", "1c", 0.5, 0.5, 0], ["Al", "1d", 0.5, 0.5, 0.5]], "relaxed_in": "r²SCAN", "starting_structure": "a calculated one from the Alexandria database"}, "ground_state": {"method": "r²SCAN", "program": "dft", "energy_above_hull_meV_per_atom": 51, "magnetic_order": "antiferromagnetic", "kind_of_order_is_decided_in_this_method": false}, "notes_on_the_results": {"notes": ["In this calculation it is a metal.", "All of one atom's couplings add up to: Ti +50.3 meV. In such a sum each counts as positive where it favours this order. The model fades them out between 12 and 24 Å, and each sum is of the faded ones, though the chief couplings are given whole. In the model, parallel spins lie 2.3 meV per spin above this order, with the structure held.", "Cooled in UppASD, the model ends in a spiral or canted state, 0.10 meV per spin below this order. That gain is 0.4% of the cooled state's energy. In that state the Ti–Ti pairs at 2.85 Å that are parallel in this order have a mean cosine of +0.77, and the Ti–Ti pairs at 8.56 Å that are parallel in this order have a mean cosine of −0.50.", "In a classical Monte Carlo (UppASD) the cooled state orders at 77 K, against 195 K in mean field. Since that state isn't the collinear order that was calculated, neither of its temperatures is given as a value. Couplings from small turns may not hold so far from the calculated order, so they suggest only that turning some spins would lower it. Moments this small change their size as they turn, which the model leaves out, so the temperatures may be wrong by a factor of two or more.", "The response is on a k-mesh of 867 points, with a smearing of 0.1 eV.", "A metal's distant couplings converge slowly. In our test on 142 metals of up to 16 atoms, by the force theorem, a k-mesh 1.5 times as fine, with the couplings faded out by 36 Å, changed the mean-field temperature by a median 1%. It changed those stiffnesses and magnon speeds that we would give as values by a median 3%, and one in ten by over 14%, and it reversed the order's stability against small turns in 9 of the metals.", "The remaining notes are on the crystal's structure and ground state.", "The magnetic order is undecided, since the lowest states are too close to rank with confidence."]}, "run_times": {"this_property": ["r²SCAN single point (8 atoms, 128 k-points, spin-polarised, light settings): 10 s on 4 vCPUs (AMD EPYC).", "r²SCAN single point with exchange couplings (8 atoms, 867 k-points, spin-polarised): 13 min on 8 vCPUs (Intel Xeon).", "UppASD, classical Heisenberg Monte Carlo temperature scan with the model's ground state (4 spins and 3,500 couplings per cell, supercells of some thousands of spins): 16 min on 4 vCPUs (AMD EPYC).", "Together these used 2.7 vCPU-hours."]}}